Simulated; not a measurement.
{"subject": "Segregation of H as an interstitial, at charge 0, to the Σ3 (111)[1-10] symmetric tilt boundary of Si (diamond)", "series": ["Guests as interstitials at the Σ3 (111)[1-10] symmetric tilt boundary of Si (diamond), in which the guest or its charge changes", "H as an interstitial, at charge 0, at the grain boundaries of Si (diamond), in which the boundary changes"], "method": "Plane-wave PAW r²SCAN, at a cutoff of 510 eV, with no spin–orbit coupling, zero-point energy or entropy. The periodic cell has 180 sites and one guest for every 1.16 nm² of the boundary, 11.5 Å from its images. Its size is fixed, and its second boundary is 15.7 Å away. The learned potential PET-MAD proposed forms at the boundary from 48 starts. r²SCAN relaxed 6 of those forms, mostly the likeliest to be lowest, and then 8 distortions of its lowest. The perfect crystal, in a cell of 216 sites, was searched likewise. Throughout, the perfect crystal included, the guest is an added atom. It may prefer another sort of site, which isn't compared here. A guest beside a vacancy wasn't tried, and a large one may lie lower there. Relaxations ran to 0.015 eV/Å, looser than the program's default, on 4 k-points with a Gaussian smearing of 0.01 eV. Each energy is a single point, with a search for lower electronic states, extrapolated to no smearing. The other cells' meshes are about as dense. The other methods are such single points on r²SCAN's lowest structures, scaled to their own volume of Si: HSE06 (480 eV, lengths × 0.999), DD-PBE0 (480 eV, lengths × 1.0024) and PBEsol (480 eV, lengths × 0.9978). DD-PBE0 is the dielectric-dependent hybrid, with 8.5% of exact exchange, from r²SCAN's ε∞ of the crystal. The hybrids' search is the program's lighter one, without its test of stability. Levels are one-electron energies, averaged over the k-points and counted from the perfect crystal's valence edge in the same method. Up to four near the gap are listed, if they lie in it or have a fifth of their weight near the guest. Neighbours are an element's atoms up to 1.25 times as far as its nearest. A Bader charge is left out where the program warned that the basins are ill-defined. A segregation energy is a form's energy less that of the guest's lowest form in the perfect crystal, so a negative one means that the boundary binds it. Whether the guest would dissolve or precipitate isn't tested.", "known_errors": "In our tests on 11 cases in semiconductors, twice the area moved the lowest segregation energy by 0.02 eV on average (5% of the mean size, and at most 0.15 eV). Harder searches on other potentials found a form over 0.05 eV lower, in the bulk or at the boundary, in none of 20 random cases.", "lab_check": "Too few measurements could be compared to pass or fail our segregation energies in semiconductors. The mean error of r²SCAN was 0.62 eV for 3 enthalpies in polycrystalline Si (52% of their size, with all of ours too weakly bound). The median of three of our higher-energy boundaries stood for a polycrystal.", "clean_boundary": {"method": "r²SCAN", "crystal": "diamond", "sigma": 3, "disorientation_deg": 60.0, "energy_J_m2": 0.018, "excess_volume_A": 0.02, "roomiest_hole_radius_A": 2.52, "roomiest_hole_radius_in_the_bulk_A": 2.36, "repeat_in_coincidence_cells": 1, "found_by": "A search of 1,403 trials on interatomic potentials, ranked by the learned PET-MAD, varied the grains' slide, the boundary's number of atoms and its repeat, at the crystal's composition. r²SCAN relaxed the lowest candidates, and this is the lowest of those that ended soundly, or the simplest that ties with it."}, "gap_of_the_perfect_crystal_eV": {"r²SCAN": 0.77, "HSE06": 1.14, "DD-PBE0": 0.99, "PBEsol": 0.47}, "in_the_perfect_crystal": [{"form": "interstitial", "r²SCAN": {"nearest_site_of_the_clean_cell_A": 1.18, "guest_to_neighbours_A": {"Si": [1.62, 1.62]}, "guest_Voronoi_volume_A3": 18.7, "largest_move_of_the_host_A": 0.44, "guest_Hirshfeld_moment_muB": 0.02, "cell_moment_muB": 1.0, "levels": [{"eV": 0.7, "filling": 1.0, "share_on_the_guest": 0.07, "share_within_3.2_A": 0.43}]}, "HSE06": {"guest_Hirshfeld_moment_muB": 0.02, "levels": [{"eV": 0.95, "filling": 1.0, "share_on_the_guest": 0.07, "share_within_3.2_A": 0.46}]}, "DD-PBE0": {"guest_Hirshfeld_moment_muB": 0.02}, "PBEsol": {"guest_Hirshfeld_moment_muB": 0.01}}, {"form": "interstitial", "r²SCAN": {"nearest_site_of_the_clean_cell_A": 1.79, "guest_to_neighbours_A": {"Si": [1.63]}, "guest_Voronoi_volume_A3": 14.3, "largest_move_of_the_host_A": 0.15, "guest_Bader_charge_e": -0.44, "guest_Hirshfeld_moment_muB": 0.18, "cell_moment_muB": 1.0, "levels": [{"eV": 0.33, "filling": 0.0, "share_on_the_guest": 0.18, "share_within_3.2_A": 0.42}], "above_the_lowest_eV": 0.21}}], "at_the_boundary": [{"form": "interstitial, 1.6 Å from the plane", "such_places_per_nm2": 46.75, "r²SCAN": {"nearest_site_of_the_clean_cell_A": 1.16, "guest_to_neighbours_A": {"Si": [1.59, 1.62]}, "guest_Voronoi_volume_A3": 18.4, "largest_move_of_the_host_A": 0.46, "guest_Hirshfeld_moment_muB": 0.0, "levels": [{"eV": 0.83, "filling": 0.5, "share_on_the_guest": 0.05, "share_within_3.2_A": 0.36}], "segregation_energy_eV": -0.04}, "HSE06": {"guest_Hirshfeld_moment_muB": 0.0, "levels": [{"eV": 1.16, "filling": 0.5, "share_on_the_guest": 0.05, "share_within_3.2_A": 0.36}]}, "DD-PBE0": {"guest_Hirshfeld_moment_muB": 0.0}, "PBEsol": {"guest_Hirshfeld_moment_muB": 0.0}}, {"form": "interstitial, 0.3 Å from the plane", "such_places_per_nm2": 46.75, "r²SCAN": {"nearest_site_of_the_clean_cell_A": 1.9, "guest_to_neighbours_A": {"Si": [1.62]}, "guest_Voronoi_volume_A3": 14.6, "largest_move_of_the_host_A": 0.28, "guest_Bader_charge_e": -0.5, "guest_Hirshfeld_moment_muB": 0.14, "cell_moment_muB": 1.0, "levels": [{"eV": -0.13, "filling": 1.0, "share_on_the_guest": 0.05, "share_within_3.2_A": 0.22}, {"eV": 0.29, "filling": 0.0, "share_on_the_guest": 0.14, "share_within_3.2_A": 0.44}], "segregation_energy_eV": 0.04}}, {"form": "interstitial, on the plane", "such_places_per_nm2": 7.79, "r²SCAN": {"nearest_site_of_the_clean_cell_A": 1.19, "guest_to_neighbours_A": {"Si": [1.6, 1.61]}, "guest_Voronoi_volume_A3": 18.8, "largest_move_of_the_host_A": 0.42, "guest_Hirshfeld_moment_muB": 0.01, "cell_moment_muB": 0.5, "levels": [{"eV": 0.87, "filling": 0.5, "share_on_the_guest": 0.06, "share_within_3.2_A": 0.36}, {"eV": 0.92, "filling": 0.2, "share_on_the_guest": 0.03, "share_within_3.2_A": 0.2}, {"eV": 0.93, "filling": 0.2, "share_on_the_guest": 0.03, "share_within_3.2_A": 0.24}, {"eV": 1.0, "filling": 0.0, "share_on_the_guest": 0.03, "share_within_3.2_A": 0.22}], "segregation_energy_eV": 0.08}}, {"form": "interstitial, 3.2 Å from the plane", "such_places_per_nm2": 15.58, "r²SCAN": {"nearest_site_of_the_clean_cell_A": 1.14, "guest_to_neighbours_A": {"Si": [1.58, 1.66]}, "guest_Voronoi_volume_A3": 18.8, "largest_move_of_the_host_A": 0.52, "guest_Hirshfeld_moment_muB": 0.02, "cell_moment_muB": 1.0, "levels": [{"eV": 0.72, "filling": 1.0, "share_on_the_guest": 0.07, "share_within_3.2_A": 0.45}], "segregation_energy_eV": 0.08}}, {"form": "interstitial, 1.0 Å from the plane", "such_places_per_nm2": 46.75, "r²SCAN": {"nearest_site_of_the_clean_cell_A": 1.71, "guest_to_neighbours_A": {"Si": [1.71, 1.94, 2.04]}, "guest_Voronoi_volume_A3": 14.5, "largest_move_of_the_host_A": 0.05, "guest_Bader_charge_e": -0.47, "guest_Hirshfeld_moment_muB": 0.0, "levels": [{"eV": 0.54, "filling": 0.5, "share_on_the_guest": 0.15, "share_within_3.2_A": 0.44}], "segregation_energy_eV": 0.17}}, {"form": "interstitial, 3.8 Å from the plane", "such_places_per_nm2": 46.75, "r²SCAN": {"nearest_site_of_the_clean_cell_A": 1.81, "guest_to_neighbours_A": {"Si": [1.64]}, "guest_Voronoi_volume_A3": 14.3, "largest_move_of_the_host_A": 0.17, "guest_Bader_charge_e": -0.44, "guest_Hirshfeld_moment_muB": 0.18, "cell_moment_muB": 1.0, "levels": [{"eV": -0.14, "filling": 1.0, "share_on_the_guest": 0.07, "share_within_3.2_A": 0.24}, {"eV": 0.37, "filling": 0.0, "share_on_the_guest": 0.18, "share_within_3.2_A": 0.47}], "segregation_energy_eV": 0.21}}], "lowest_form": {"segregation_energy_eV": {"r²SCAN": -0.04, "HSE06": -0.02, "DD-PBE0": -0.04, "PBEsol": -0.05}, "agreement": "In r²SCAN, HSE06, DD-PBE0 and PBEsol the value is within 0.05 eV of zero."}, "structure": {"about": "The lowest form at the boundary, relaxed in r²SCAN, in Å, from the guest outwards. The boundary is normal to z.", "cell": [[11.549, 0.0, 0.0], [5.774, 10.002, 0.0], [0.0, 0.0, 31.471]], "atoms": "H 0.00 0.00 0.00; Si 0.00 -1.50 -0.54; Si -0.01 1.54 0.52; Si 1.97 2.26 -0.44; Si -1.98 2.26 -0.44; Si 1.97 -2.29 0.38; Si -1.98 -2.28 0.38; Si -0.01 1.17 2.82; Si 0.00 -1.17 -2.85; Si 0.00 -1.10 3.50; Si 3.84 1.10 0.38; Si 1.92 -2.23 2.75; Si -1.92 -2.23 2.75; Si -3.86 1.10 0.38; Si 3.85 -1.12 -0.43; Si -3.86 -1.12 -0.43; Si 1.91 2.21 -2.79; Si -1.93 2.21 -2.79; Si 1.93 -0.02 -3.56; Si -1.93 -0.02 -3.56; Si 1.94 2.24 3.57; Si -1.95 2.24 3.57; Si 3.84 1.11 2.75; Si 1.92 4.45 0.37; Si -3.85 1.11 2.75; Si -1.93 4.45 0.37; Si -0.01 3.33 -3.57; Si 3.85 -1.13 -2.78; Si -3.86 -1.13 -2.78; Si 1.92 -4.47 -0.43; Si -1.93 -4.47 -0.43; Si -0.01 -3.39 -3.61; Si 3.85 -1.12 3.53; Si -3.85 -1.12 3.53; Si 1.92 4.45 2.74; Si -1.93 4.44 2.74; Si 1.92 -4.46 -2.79; Si -1.93 -4.47 -2.79; Si 0.00 -1.10 5.87; Si 1.92 -4.45 3.54; Si -1.93 -4.45 3.54; Si 5.77 2.21 -0.42; Si 3.84 3.31 -3.57; Si -5.78 -2.23 0.37; Si -3.86 3.32 -3.57; Si 1.92 -0.02 -5.92; Si -1.93 -0.02 -5.92; Si -3.86 -3.35 -3.57; Si 1.93 2.23 5.91; Si -1.94 2.23 5.91; Si 5.77 2.21 -2.77; Si -5.78 -2.23 2.74; Si -5.78 -0.01 -3.57; Si 0.00 3.32 -5.92; Si 0.00 1.10 -6.71; Si -0.01 -3.37 -5.95; Si 1.92 0.00 6.67; Si -1.93 0.00 6.67; Si 3.85 -1.12 5.89; Si 5.77 2.22 3.53; Si -3.85 -1.12 5.89; Si 5.77 4.43 0.37; Si -5.78 -4.46 -0.42; Si 1.92 -2.24 -6.71; Si -1.93 -2.24 -6.71; Si 0.00 -3.32 6.67; Si 0.00 3.34 6.68; Si 1.92 -4.44 5.89; Si -1.93 -4.44 5.89; Si 5.77 4.44 2.75; Si 3.84 3.32 -5.93; Si -3.85 3.32 -5.93; Si 3.84 1.09 -6.71; Si -5.78 -4.46 -2.78; Si -3.85 1.09 -6.71; Si -3.85 -3.35 -5.92; Si -5.78 -4.45 3.53; Si 1.92 4.43 -6.71; Si -1.93 4.43 -6.71; Si -5.78 -0.01 -5.92; Si 3.85 -3.34 6.67; Si -3.85 -3.34 6.67; Si 3.86 3.34 6.69; Si 5.77 2.22 5.89; Si 5.77 0.00 6.67; Si -7.70 -3.35 -3.57; Si 0.00 1.10 -9.06; Si -5.78 -2.24 -6.71; Si 1.92 0.00 9.03; Si -1.93 0.00 9.03; Si -5.78 -4.45 5.89; Si 1.92 -2.23 -9.07; Si -1.93 -2.23 -9.07; Si 0.00 -3.33 9.03; Si 0.00 3.33 9.04; Si 0.00 1.11 9.81; Si 5.77 4.41 -6.73; Si 3.85 1.10 -9.07; Si -3.85 1.10 -9.07; Si 0.00 -1.12 -9.85; Si 1.92 -2.22 9.82; Si -1.93 -2.22 9.82; Si 1.92 4.43 -9.06; Si -1.93 4.43 -9.06; Si 1.92 2.21 -9.85; Si -1.93 2.21 -9.85; Si -7.70 -3.35 -5.92; Si 3.85 -3.34 9.03; Si -3.85 -3.34 9.03; Si 3.85 3.33 9.04; Si 3.85 1.11 9.81; Si -3.85 1.11 9.81; Si 3.85 -1.12 -9.85; Si -3.85 -1.12 -9.85; Si -5.78 0.00 9.03; Si 7.69 3.34 6.69; Si 1.92 4.44 9.82; Si -1.93 4.44 9.82; Si -5.78 -2.23 -9.07; Si 1.92 -4.46 -9.85; Si -1.93 -4.46 -9.85; Si -5.78 -2.23 9.82; Si 5.77 4.43 -9.08; Si 5.77 2.21 -9.86; Si 0.00 1.11 12.17; Si 5.77 4.45 9.82; Si 0.00 -1.12 -12.20; Si -5.78 -4.46 -9.85; Si 7.69 3.33 9.04; Si 1.92 -2.23 12.17; Si -1.93 -2.23 12.17; Si 1.92 2.21 -12.21; Si -1.93 2.21 -12.21; Si 3.85 1.11 12.17; Si -3.85 1.11 12.17; Si 3.85 -1.12 -12.21; Si -3.85 -1.12 -12.21; Si 0.00 -1.12 12.96; Si 1.92 4.44 12.18; Si -1.93 4.44 12.18; Si 1.92 -4.45 -12.21; Si 1.92 -0.01 -12.99; Si -1.93 -4.45 -12.21; Si -1.93 -0.01 -12.99; Si 1.92 2.22 12.96; Si -1.93 2.22 12.96; Si 0.00 3.33 -12.99; Si 0.00 -3.34 -12.99; Si 3.85 -1.12 12.96; Si -3.85 -1.12 12.96; Si -5.78 -2.23 12.17; Si 5.77 2.21 -12.21; Si 1.92 -4.45 12.96; Si -1.93 -4.45 12.96; Si 3.85 3.33 -12.99; Si -3.85 3.33 -12.99; Si -3.85 -3.34 -12.99; Si 5.77 4.45 12.18; Si -5.78 -4.45 -12.20; Si -5.78 -0.01 -13.00; Si 5.77 2.22 12.96; Si -5.78 -4.45 12.96; Si 0.00 -1.12 15.31; Si -7.70 -3.34 -12.99; Si 1.92 -0.01 -15.37; Si -1.93 -0.01 -15.37; Si 1.92 2.22 15.31; Si -1.93 2.22 15.31; Si 0.00 3.33 -15.37; Si 0.00 -3.34 -15.37; Si 3.85 -1.12 15.31; Si -3.85 -1.12 15.31; Si 1.92 -4.45 15.32; Si -1.93 -4.45 15.32; Si 3.85 3.33 -15.37; Si -3.85 3.33 -15.37; Si -3.85 -3.34 -15.37; Si -5.78 -0.01 -15.37; Si 5.77 2.22 15.31; Si -5.78 -4.45 15.31; Si -7.70 -3.34 -15.37"}, "run_times": ["relaxations with the learned potential PET-MAD, which propose the guest's sites, 2 runs (180 to 216 atoms): 196 to 301 s each on 16 vCPUs (AMD EPYC, Intel Xeon).", "r²SCAN relaxation, 7 runs (180 to 216 atoms): 120 to 636 s each on 8 vCPUs (AMD EPYC, AMD EPYC 9755, Intel Xeon).", "r²SCAN relaxation, 9 runs (181 to 217 atoms): 527 to 1,761 s each on 16 vCPUs (AMD EPYC, Intel Xeon, Intel Xeon 6975P-C).", "r²SCAN relaxation, 13 runs (181 to 217 atoms): 33 to 55 s each on one H100.", "r²SCAN single point, with a search for lower electronic states, in the DFT code, 2 runs (180 to 216 atoms): 274 to 632 s each on 16 vCPUs (AMD EPYC, Intel Xeon).", "r²SCAN single point, with a search for lower electronic states, in the DFT code, 8 runs (181 to 217 atoms): 23 to 51 s each on one H100.", "r²SCAN band edges of the perfect crystal (2 atoms): 3 s on 16 vCPUs (AMD EPYC).", "HSE06 stresses of the perfect crystal, for its lattice, in the DFT code (2 atoms): 7 s on 16 vCPUs (AMD EPYC).", "HSE06 single point, with a search for lower electronic states, in the DFT code, 4 runs (180 to 217 atoms): 36 to 52 s each on one H100.", "HSE06 band edges of the perfect crystal (2 atoms): 5 s on 16 vCPUs (AMD EPYC).", "r²SCAN electronic permittivity of the perfect crystal (2 atoms): 3 s on 16 vCPUs (AMD EPYC).", "DD-PBE0 stresses of the perfect crystal, for its lattice, in the DFT code (2 atoms): 12 s on 16 vCPUs (AMD EPYC).", "DD-PBE0 single point, with a search for lower electronic states, in the DFT code, 4 runs (180 to 217 atoms): 40 to 66 s each on one H100.", "DD-PBE0 band edges of the perfect crystal (2 atoms): 6 s on 16 vCPUs (AMD EPYC).", "PBEsol stresses of the perfect crystal, for its lattice, in the DFT code (2 atoms): 3 s on 16 vCPUs (AMD EPYC).", "PBEsol single point, with a search for lower electronic states, in the DFT code, 4 runs (180 to 217 atoms): 12 to 26 s each on one H100.", "PBEsol band edges of the perfect crystal (2 atoms): 3 s on 16 vCPUs (AMD EPYC)."]}